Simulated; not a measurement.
{"formula": "BaMn3As3", "space_group": "P6_3/m", "property": "plasma frequency and Fermi velocity", "method": {"name": "r²SCAN", "program": "The DFT code and BoltzTraP2 26.3.1", "known_error": "In our tests on 28 metals, its plasma frequencies missed the measured ones by 13% in the median and were mostly too high, most of all in the magnets Fe and FeSn, at 1.7 and 2.6 times the measured."}, "notes": ["BoltzTraP2 interpolated the bands from 4380 irreducible k-points. The sums over the Fermi surface are at 300 K, without spin–orbit coupling. The plasma frequency is Drude's, unscreened. All electrons are taken to have one mean free path λ, which isn't calculated. Correlations that make electrons heavier are left out.", "These are the figures of the magnetic order that is given, and can change much with that order.", "The remaining notes are on the crystal's structure and ground state.", "r²SCAN can give a metal moments that are too large, or that the real one lacks, and can choose the wrong order.", "r²SCAN's large moments on Mn made several metals' volumes over 5% too large in our tests."], "caution": "Some of these results are doubtful; see the notes after them.", "structure": {"cell": {"a": 8.919, "c": 4.495}, "sites": [["Ba", "2c", "1/3", "2/3", 0.25], ["Mn", "6h", 0.0397, 0.2024, 0.25], ["As", "6h", 0.3493, 0.2814, 0.25]], "relaxed_in": "r²SCAN", "starting_structure": "a calculated one from the Alexandria database"}, "values": {"plasma_frequency_eV": 0.8, "rms_fermi_velocity_1e5_m_per_s": 2.01, "resistivity_times_mean_free_path_1e-16_ohm_m2": 188, "lowest_plasma_frequency_eV": 0.52, "highest_plasma_frequency_eV": 1.18, "resistivity_times_mean_free_path_along_best_axis_1e-16_ohm_m2": 86.9, "resistivity_times_mean_free_path_along_worst_axis_1e-16_ohm_m2": 448}, "ground_state": {"method": "r²SCAN", "program": "dft", "energy_above_hull_meV_per_atom": 108, "magnetic_order": "antiferromagnetic"}, "notes_on_the_results": {"notes": ["The plasma frequency is 0.52 eV in the ab plane and 1.18 along c, with a root mean square of 0.80. On their own k-mesh, these sums have 0.14 states per eV and atom at the Fermi level.", "The resistivity times λ is 448 × 10⁻¹⁶ Ω m² in the ab plane and 86.9 along c, with a harmonic mean of 188.", "In this method it has few carriers, whose number rests on a slight overlap of the bands, so these figures are only rough.", "The remaining notes are on the crystal's structure and ground state.", "The ground state's bands, in r²SCAN, touch or overlap only slightly, and that functional can close a real gap."]}, "run_times": {"this_property": ["r²SCAN single point with band energies, 20 runs (14 atoms, 396 k-points, spin-polarised): from 40 s (bands at 36 k-points) to 2.4 min (bands at 585 k-points) on 16 vCPUs (AMD EPYC), summing to 37 min.", "BoltzTraP2, band interpolation and Boltzmann transport, 5 runs (14 atoms, 8 bands): from 2 s (36 irreducible k-points) to 14 s (1,554 irreducible k-points) on 4 vCPUs (Intel Xeon), summing to 26 s.", "BoltzTraP2, band interpolation and Boltzmann transport (14 atoms, 8 bands, 4,380 irreducible k-points): 89 s on 32 vCPUs (AMD EPYC).", "Together these used 11 vCPU-hours."]}}